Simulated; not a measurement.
{"formula": "YbIn3", "space_group": "Pm-3m", "property": "sound speeds, the Debye temperature, and rough estimates of the thermal conductivity", "method": {"name": "Christoffel's equation for sound, starting from the crystal as relaxed in optB88-vdW", "program": "VASP 6.6.1", "run_in": "optB88-vdW", "by_quantity": ["Debye temperature, longitudinal speed of sound, transverse speed of sound: optB88-vdW, from the elastic constants"], "in_general": "The elastic constants, from strained cells in the ground state's own method, give the speeds and the Debye temperature. Cahill's model gives the conductivity of a glass, and Slack's formula a rough one for the crystal, with no scattering calculated and the anharmonicity guessed from Poisson's ratio. In our test on 51 measured crystals, with r²SCAN's elastic constants, Slack's was typically off by a factor of 2.6, either way. The ground state's own program gives the stresses. Our own scripts fit the elastic constants to them, and apply the published formulas."}, "values": {"longitudinal_sound_speed_of_a_polycrystal_in_km/s": 3.03, "shear_sound_speed_of_a_polycrystal_in_km/s": 1.71, "Debye_mean_of_the_sound_speeds_in_km/s": 1.9, "highest_sound_speed_in_any_direction_in_km/s": 3.13, "lowest_sound_speed_in_any_direction_in_km/s": 1.54, "acoustic_impedance_of_a_polycrystal_in_MRayl": 25.9, "Debye_temperature_from_the_elastic_constants_in_K": 193, "least_lattice_thermal_conductivity_at_300_K_by_Cahill's_model_in_W/(m_K)": 0.41, "lattice_thermal_conductivity_at_300_K_by_Slack's_formula_in_W/(m_K)": null}, "structure": {"cell": {"a": 4.648}, "sites": [["Yb", "1a", 0, 0, 0], ["In", "3c", 0, 0.5, 0.5]], "relaxed_in": "optB88-vdW", "starting_structure": "a measured one from the Crystallography Open Database"}, "notes_on_the_results": {"notes": ["Sound, from the elastic constants by VASP's optB88-vdW: in a polycrystal 3.03 km/s lengthwise and 1.71 in shear, from a bulk modulus of 45.2 GPa, a shear modulus of 25.1 GPa and a density of 8.56 g/cm³. Its acoustic impedance is 25.9 MRayl.", "The three waves' speeds in km/s are 2.91, 1.84 and 1.84 along a. Over all directions they range from 1.54 to 3.13.", "Debye temperature: 193 K, from a mean speed of 1.90 km/s, which is over the single crystal's directions and weights the slowest waves most.", "Cahill's model gives 0.41 W/(m K) at 300 K for the conductivity that its lattice would have as a glass, which is roughly the least that it could have.", "In optB88-vdW it is a metal, whose electrons carry and scatter heat, so Slack's estimate is left out."]}, "run_times": {"this_calculation": ["The learned potential PET-OMat, finite-difference Hessian to precondition DFT's relaxation, 2 runs (4 atoms): 1 s each on 4 vCPUs (Intel Xeon).", "VASP, optB88-vdW relaxation in a fixed cell for the elastic constants, 2 runs (4 atoms, 16×16×16 k-mesh, 1 step): 8.0 to 9.1 min each on 16 vCPUs (Intel Xeon).", "Together these used 4.5 vCPU-hours."]}}